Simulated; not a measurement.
{"formula": "La8CoRh2Pt", "space_group": "P2/m", "property": "Bader charges", "method": {"name": "r²SCAN, with Bader's analysis of the density", "program": "our DFT code", "known_error": "In our tests on over 100 crystals, our DFT code's and VASP's mean charges of an element differed by 0.01 e in the median, and by about 0.3 e at most, in perchlorates, where our DFT code's match a calculation with all the electrons."}, "notes": ["Sites are numbered by element in the order of the structure's list, and are given only where an element's atoms differ by 0.05 e or more.", "A Bader charge is not an oxidation state: in a salt it's usually smaller, and in an alloy it also counts how the atoms share the space.", "Our own script averages the atoms' charges, and gives any maximum of the density on a bond between two like atoms of a non-metal or metalloid to those atoms.", "Electrons between the atoms, as in an electride, count as an atom's unless the density has a maximum there.", "The values leave out spin–orbit coupling.", "The remaining notes are on the crystal's structure and ground state.", "r²SCAN puts the magnetic metals Cr, Fe and Co too low in energy beside many of their compounds, so one that has been made can seem unstable, most of all where that element is among its competing phases."], "caution": "The crystal's structure or ground state is in some doubt; see the notes after the results.", "structure": {"cell": {"a": 6.869, "b": 8.565, "c": 6.57, "beta": 91.03}, "sites": [["La", "2m", 0.2656, 0, 0.6406], ["La", "2n", 0.2675, 0.5, 0.6289], ["La", "4o", 0.2333, 0.2335, 0.1296], ["Co", "1a", 0, 0, 0], ["Rh", "2l", 0.5, 0.2505, 0.5], ["Pt", "1b", 0, 0.5, 0]], "relaxed_in": "r²SCAN", "starting_structure": "a calculated one from the Alexandria database"}, "values": {"mean_charges_e": {"La": 1.04, "Co": -1.86, "Rh": -2.11, "Pt": -2.22}, "charges_of_unlike_sites_e": {"La1": 0.99, "La2": 1.13, "La3": 1.01}, "mean_basin_volumes_Å3": {"La": 30.4, "Co": 29.5, "Rh": 36.4, "Pt": 40.6}}, "ground_state": {"method": "r²SCAN", "program": "our DFT code", "energy_above_hull_meV_per_atom": 69, "magnetic_order": "ferromagnetic"}, "notes_on_the_results": {"notes": ["The remaining notes are on the crystal's structure and ground state.", "DFT often gives a metal weak moments that the real one lacks, so this one's may not be real."]}, "run_times": {"this_property": ["Our DFT code, r²SCAN single point with Bader charges (12 atoms, 224 k-points, spin-polarised): 2.0 min on 16 vCPUs (AMD EPYC)."]}}